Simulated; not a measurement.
{"formula": "Mg2Pd2Au7", "space_group": "Immm", "property": "optical response and colour of a metal", "method": {"name": "r²SCAN", "program": "dft", "known_error": "In our tests on 21 metals, its reflectance near 633 nm missed the measured one by 4 percentage points in the median, but by 19 to 28 in copper, TiN and AuAl₂, and in an earlier test by 38 in VN."}, "notes": ["The spectrum is that of independent particles, without local fields or spin–orbit coupling. The free electrons' damping isn't calculated, but taken as 0.1 eV. The transitions between bands are smeared by 0.1 eV, and their lifetimes, which would smooth peaks and dips, are left out.", "A reflectance is a flat surface's at normal incidence, and the colour is that of its mirror reflection in daylight. They and ε are means over polarisations. The film is free-standing and has that mean ε, and the sunlight is AM1.5G. The sphere is far smaller than the wavelength, and a value for a range is a mean over photon energy.", "r²SCAN puts the filled d bands of Au too high, so any transitions from them begin too low, in a true metal by some tenths of an eV.", "The lowest plasmon is taken as the first energy at which ε₁ rises through zero with an ε₂ under 2, or under 5 if that zero is sharp."], "values": {"unscreened_plasma_energy_of_free_electrons_eV": 5.21, "least_unscreened_plasma_energy_over_polarisations_eV": 4.61, "polarisation_of_plasmon_and_onset": "along b", "lowest_plasmon_eV": null, "interband_onset_eV": null, "reflectance_percent": {"450 nm": 54, "550 nm": 56, "633 nm": 62, "650 nm": 63}, "permittivity_at_633_nm": {"ε1": -7.5, "ε2": 15}, "interband_ε2": {"0.5 eV": 68, "0.75 eV": 30, "1 eV": 29, "1.25 eV": 29, "1.5 eV": 20, "2 eV": 14, "3 eV": 10, "5 eV": 5.1}, "plasmonic_quality_−ε1/ε2_at_633_nm": 0.5, "colour_CIELAB": {"L*": 80, "a*": 3, "b*": 3, "C*": 4}, "sunlight_absorbed_by_an_opaque_piece_percent": 35, "daylight_through_a_10_nm_film_percent": 31, "width_of_hyperbolic_range_eV": 0.0, "absorption_of_a_small_sphere_in_water_um2_per_um3": {"400 to 700 nm": 21, "700 to 1350 nm": 4.8}, "mean_interband_ε2_from_800_to_2500_nm": 31}, "structure": {"cell": {"a": 4.012, "b": 8.306, "c": 11.677}, "sites": [["Mg", "4i", 0, 0, 0.1722], ["Pd", "4g", 0, 0.2366, 0], ["Au", "2b", 0, 0.5, 0.5], ["Au", "4j", 0.5, 0, 0.3532], ["Au", "8l", 0, 0.2475, 0.3358]], "relaxed_in": "r²SCAN", "starting_structure": "a calculated one from the Alexandria database"}, "ground_state": {"method": "r²SCAN", "program": "dft", "energy_above_hull_meV_per_atom": 76, "magnetic_order": "none"}, "notes_on_the_results": {"notes": ["The free electrons' plasma energy is 5.21 eV (4.6 along a, 5.9 along b and 5.0 along c). The plasmon is given for light polarised along b, where the crystal conducts best. That polarisation's ε₁ first rises through zero at 8.17 eV, but with an ε₂ of 2.6 that is too damped to count as a plasmon. With such a loss a zero counts only if its width is under a fifth of its energy, and this one's width is more than that energy. That polarisation has no plasmon up to 24 eV.", "For light polarised along b, the ε₂ of the transitions between bands is already over 1 at 0.3 eV, the lowest energy that is looked at, so no onset is given.", "At 633 nm, depending on the polarisation, it reflects 60% along a, 67% along b and 59% along c, a contrast of 8 points.", "The absorption of a small sphere of it in water has no strong, clear peak between 0.5 and 5 eV, but rises to 89 μm² per μm³ by 5 eV. The sphere's plasmon needs ε₁ near −3.5 and a small ε₂.", "From 7.89 eV to 8 eV, the highest that is looked at, ε₁ is negative for one polarisation and positive for another. But to count as hyperbolic it has to be larger in size than ε₂ in both, and no such range is 0.05 eV wide. Within that stretch it comes nearest at 7.99 eV, where ε is 0.05 + 2.8i along a, −0.07 + 2.8i along b and 0.00 + 2.6i along c."]}, "run_times": {"this_property": ["r²SCAN single point with independent-particle optics (11 atoms, 324 k-points, 162-point k-mesh for the optics, 165 bands, k·p interpolation between the k-points): 2.8 min on 4 vCPUs (Intel Xeon)."]}}